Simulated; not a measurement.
{"formula": "Hf6MnFe5", "space_group": "Immm", "property": "plasma frequency and Fermi velocity", "method": {"name": "r²SCAN", "program": "The DFT code and BoltzTraP2 26.3.1", "known_error": "In our tests on 28 metals, its plasma frequencies missed the measured ones by 13% in the median and were mostly too high, most of all in the magnets Fe and FeSn, at 1.7 and 2.6 times the measured."}, "notes": ["BoltzTraP2 interpolated the bands from 1331 irreducible k-points. The sums over the Fermi surface are at 300 K, without spin–orbit coupling. The plasma frequency is Drude's, unscreened. All electrons are taken to have one mean free path λ, which isn't calculated. Correlations that make electrons heavier are left out.", "The remaining notes are on the crystal's structure and ground state.", "r²SCAN puts the magnetic metals Cr, Fe and Co too low in energy beside many of their compounds, so one that has been made can seem unstable, most of all where that element is among its competing phases."], "structure": {"cell": {"a": 4.419, "b": 6.249, "c": 13.257}, "sites": [["Hf", "4g", 0, 0.2487, 0], ["Hf", "8l", 0, 0.2506, 0.3339], ["Mn", "2b", 0, 0.5, 0.5], ["Fe", "2c", 0.5, 0.5, 0], ["Fe", "4i", 0, 0, 0.1675], ["Fe", "4j", 0.5, 0, 0.333]], "relaxed_in": "r²SCAN", "starting_structure": "a calculated one from the Alexandria database"}, "values": {"plasma_frequency_eV": 3.98, "rms_fermi_velocity_1e5_m_per_s": 6.59, "resistivity_times_mean_free_path_1e-16_ohm_m2": 20.6, "lowest_plasma_frequency_eV": 3.82, "highest_plasma_frequency_eV": 4.05, "resistivity_times_mean_free_path_along_best_axis_1e-16_ohm_m2": 19.7, "resistivity_times_mean_free_path_along_worst_axis_1e-16_ohm_m2": 22.8}, "ground_state": {"method": "r²SCAN", "program": "dft", "energy_above_hull_meV_per_atom": 74, "magnetic_order": "none"}, "notes_on_the_results": {"notes": ["The plasma frequency is 4.05 eV along b, 4.05 along a and 3.82 along c, with a root mean square of 3.98. On their own k-mesh, these sums have 0.21 states per eV and atom at the Fermi level.", "The resistivity times λ is 19.7 × 10⁻¹⁶ Ω m² along b, 19.8 along a and 22.8 along c, with a harmonic mean of 20.6."]}, "run_times": {"this_property": ["r²SCAN single point with band energies, 8 runs (12 atoms, 243 k-points): from 15 s (bands at 77 k-points) to 63 s (bands at 665 k-points) on 16 vCPUs, summing to 4.6 min.", "BoltzTraP2, band interpolation and Boltzmann transport, 4 runs (12 atoms, 7 bands): from 4 s (77 irreducible k-points) to 14 s (1,331 irreducible k-points) on 4 vCPUs (AMD EPYC), summing to 31 s.", "Together these used 76 vCPU-minutes."]}}